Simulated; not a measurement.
{"formula": "SrCrF6", "space_group": "C2/m", "property": "surface energy and band edges", "of": {"face": "(0 1 0)", "termination": "2 F, with SrCrF2 at 1.26 Å beneath it as cut"}, "method": {"name": "r²SCAN+U (U = 1 eV on Cr) on a slab, with HSE06 for the band edges that are marked so", "program": "dft", "known_error": "Magnets with a gap are untested, and on ten faces of other crystals ionisation energies were on average 0.8 eV too low in r²SCAN and 0.4 eV off in HSE06, and up to 1.7 and 1.1 too low. No slab in those tests had a U."}, "notes": ["The slab was started in the crystal's magnetic order, and no other was tried at the face.", "The band edges are the crystal's own, and leave out the face's states in the gap.", "The moments are sizes, for each element's outermost atoms, however deep those lie. Each is within a sphere whose radius is about 0.4 of its atom's shortest bond, so a change in that bond at the face changes the value by that alone.", "The cut breaks 14.4 Sr–F (2.68 Å) bonds per nm², for the two new faces together.", "In the slab's middle, the orbitals that have a U started from the crystal's own filling. Near its faces they went on from a thinner slab's, which had started from that too. The free atoms were slightly shaken. The outer ions' other fillings weren't searched, and one may lie lower.", "The slab is bare and stoichiometric. A learned potential (PET-OMat) chose its cut and starting positions, from which r²SCAN+U relaxed it, with its middle held. A reconstruction may have been missed.", "The remaining notes are on the crystal's structure and ground state.", "In our tests on five chlorides and bromides, the gap in r²SCAN with a U was up to 1.5 eV too narrow. We have tested no fluoride, whose gap may be several eV too narrow.", "r²SCAN+U can choose the wrong magnetic order, or give one to a crystal that really has none.", "With a U, an order of the d orbitals can distort a crystal far more than it really does."], "caution": "Some of these results are doubtful; see the notes after them.", "values": {"surface_energy_J_per_m2": 0.23, "ionisation_energy_eV": 8.23, "electron_affinity_eV": 7.25, "ionisation_energy_hse06_eV": 9.71, "electron_affinity_hse06_eV": 6.73, "gap_at_face_eV": 0.81, "empty_surface_states_below_conduction_bottom_eV": 0.17, "tensile_surface_stress_averaged_over_directions_N_per_m": 1.1, "outer_atoms_move_out_from_slab_middle_A": {"F": 0.04}, "moment_within_spheres_of_topmost_atoms_μB": {"Cr": 1.6}, "their_moment_within_spheres_in_the_crystal_μB": {"Cr": 1.62}}, "structure": {"cell": {"a": 6.209, "b": 7.19, "c": 4.6, "beta": 103.1}, "sites": [["Sr", "2a", 0, 0, 0], ["Cr", "2d", 0, 0.5, 0.5], ["F", "4i", 0.219, 0, 0.5764], ["F", "8j", 0.1013, 0.3251, 0.7798]], "relaxed_in": "r²SCAN+U (U = 1 eV on Cr)", "starting_structure": "a measured one from the Crystallography Open Database", "slab": {"atoms": 40, "thickness_A": 18.0, "surface_cell": {"a": 4.6, "b": 6.21, "gamma": 103.1}}}, "ground_state": {"method": "r²SCAN+U", "program": "dft", "energy_above_hull_meV_per_atom": 0, "magnetic_order": "ferromagnetic", "kind_of_order_is_decided_in_this_method": false}, "notes_on_the_results": {"notes": ["In HSE06 the crystal and the slab may have their open shells in different states, so its band edges are less sure.", "The remaining notes are on the crystal's structure and ground state.", "The crystal's relaxation began in space group R-3m with 8 atoms in the primitive cell, and didn't keep that symmetry.", "The magnetic order is undecided, since the lowest states are too close to rank with confidence.", "The gap depends on the order: in r²SCAN+U and on the same k-points, another state, with opposed spins and no net moment, has a gap that is 0.14 eV wider."]}, "run_times": {"this_property": ["The learned potential PET-OMat, first guess at the structure, which DFT may not use (8 atoms): 8 s on 4 vCPUs (AMD EPYC).", "The learned potential PET-OMat, screening and relaxations of candidate slabs, 3 runs (at most 96 atoms): from 79 s (1 face) to 6.7 min (15 faces) on 16 vCPUs, summing to 9.3 min.", "r²SCAN+U relaxation in a fixed cell, 9 runs (spin-polarised): from 44 s (8 atoms, 350 k-points, 7 steps) to 4.4 min (32 atoms, 20 k-points, cell with vacuum, 8 steps) on 16 vCPUs, summing to 21 min.", "r²SCAN+U single point, 3 runs (8 atoms, spin-polarised): from 17 s (336 k-points) to 22 s (300 k-points) on 4 vCPUs (AMD EPYC), summing to 59 s.", "r²SCAN+U single point, 9 runs (spin-polarised, cell with vacuum): from 18 s (24 atoms, 12 k-points) to 2.1 min (48 atoms, 28 k-points) on 16 vCPUs (AMD EPYC), summing to 9.0 min.", "r²SCAN+U single point with band energies, 3 runs (bands at 29 k-points, spin-polarised, cell with vacuum): from 2.4 min (40 atoms, 30 k-points) to 4.7 min (48 atoms, 28 k-points) on 16 vCPUs (AMD EPYC), summing to 11 min.", "r²SCAN+U single point with band energies, 2 runs (8 atoms, bands at 1 k-point, spin-polarised): 9 s (75 k-points) and 12 s (192 k-points) on 4 vCPUs (AMD EPYC).", "HSE06 single point with band energies (8 atoms, 75 k-points, bands at 3 k-points, spin-polarised): 25 s on 16 vCPUs (AMD EPYC).", "HSE06 single point, with its SCF unconverged (24 atoms, 12 k-points, spin-polarised, cell with vacuum): 2.7 min on 16 vCPUs (AMD EPYC).", "HSE06 single point, 3 runs (12 k-points, spin-polarised, cell with vacuum): from 46 min (32 atoms) to 99 min (24 atoms) on 16 vCPUs, summing to 3.5 h.", "Together these used 70 vCPU-hours.", "These runs were for 3 cuts of its faces together."]}}